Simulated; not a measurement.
{"formula": "KFeF3", "space_group": "Cmmm", "property": "surface energy and band edges", "of": {"face": "(0 1 0)", "termination": "half a plane of F, with KFeF at 1.47 Å beneath it as cut"}, "method": {"name": "r²SCAN+U (U = 2.5 eV on Fe) on a slab", "program": "dft"}, "notes": ["The cut leaves half of one plane on each side, and a face that ends in a whole plane can have very different values.", "The cut breaks 25.4 K–F (2.92 to 2.95 Å) and 8.5 Fe–F (2.05 Å) bonds per nm², for the two new faces together.", "In the slab, the orbitals that have a U started from the crystal's own filling. The free atoms were slightly shaken. The outer ions' other fillings weren't searched, and one may lie lower.", "The slab is bare and stoichiometric. A learned potential (PET-OMat) chose its cut and starting positions, from which r²SCAN+U relaxed it.", "The remaining notes are on the crystal's structure and ground state.", "In our tests on five chlorides and bromides, the gap in r²SCAN with a U was up to 1.5 eV too narrow. We have tested no fluoride, whose gap may be several eV too narrow.", "r²SCAN+U can choose the wrong magnetic order, or give one to a crystal that really has none.", "With a U, an order of the d orbitals can distort a crystal far more than it really does."], "caution": "Some of these results are doubtful; see the notes after them.", "values": {"surface_energy_J_per_m2": null, "ionisation_energy_eV": null, "electron_affinity_eV": null}, "structure": {"cell": {"a": 5.673, "b": 5.9, "c": 4.172}, "sites": [["K", "2a", 0, 0, 0], ["Fe", "2c", 0.5, 0, 0.5], ["F", "2b", 0.5, 0, 0], ["F", "4f", 0.25, 0.25, 0.5]], "relaxed_in": "r²SCAN+U (U = 2.5 eV on Fe)", "starting_structure": "a measured one from the Crystallography Open Database", "slab": {"atoms": 40, "thickness_A": 11.8, "surface_cell": {"a": 5.67, "b": 8.34, "gamma": 90.0}}}, "ground_state": {"method": "r²SCAN+U", "program": "dft", "energy_above_hull_meV_per_atom": 0, "magnetic_order": "antiferromagnetic"}, "notes_on_the_results": {"notes": ["The slab, or the cell that it's set against, may not have kept the crystal's state of spins and orbitals. So its figures are unreliable, and none is given as a value.", "The remaining notes are on the crystal's structure and ground state.", "The crystal's relaxation began in space group Pm-3m with 5 atoms in the primitive cell, and didn't keep that symmetry."], "on_the_method": {"known_error": "None applies, since it gives no value."}}, "run_times": {"this_property": ["The learned potential PET-OMat, first guess at the structure, which DFT may not use (10 atoms): 10 s on 4 vCPUs (AMD EPYC).", "The learned potential PET-OMat, screening and relaxations of candidate slabs, 3 runs (at most 96 atoms): from 48 s (1 face) to 3.0 min (12 faces) on 16 vCPUs, summing to 5.0 min.", "r²SCAN+U single point, 7 runs (spin-polarised, cell with vacuum): from 37 s (30 atoms, 16 k-points) to 3.4 min (50 atoms, 16 k-points) on 16 vCPUs (AMD EPYC), summing to 9.2 min.", "r²SCAN+U single point, 3 runs (10 atoms, spin-polarised): from 14 s to 17 s (both of those: 96 k-points) on 4 vCPUs (AMD EPYC), summing to 46 s.", "r²SCAN+U relaxation in a fixed cell, 8 runs (spin-polarised): from 32 s (10 atoms, 96 k-points, 6 steps) to 10 min (50 atoms, 9 k-points, cell with vacuum, 19 steps) on 16 vCPUs (AMD EPYC), summing to 23 min.", "r²SCAN+U single point with band energies, 2 runs (50 atoms, 16 k-points, bands at 38 k-points, spin-polarised, cell with vacuum): 2.8 to 3.6 min each on 16 vCPUs (AMD EPYC).", "r²SCAN+U single point with band energies (10 atoms, 48 k-points, bands at 1 k-point, spin-polarised): 8 s on 4 vCPUs (AMD EPYC).", "HSE06 single point with band energies (10 atoms, 48 k-points, bands at 1 k-point, spin-polarised): 15 s on 16 vCPUs (AMD EPYC).", "Together these used 12 vCPU-hours.", "These runs were for 3 cuts of its faces together."]}}